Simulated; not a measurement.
{"formula": "KCr(SO4)2", "space_group": "P-3", "property": "orbital make-up of the electronic states", "method": {"name": "r²SCAN+U (U = 1 eV on Cr), with Löwdin's projections of the states", "program": "our DFT code", "known_error": "In our tests on eleven compounds of Cr to Ni, VASP's U, which acts on other orbitals than our DFT code's, gave the d states 1 to 9 points more of the valence edge, in one made the lowest empty state another band's, and moved the d states' centre up by up to 0.4 eV and the anion's p down by up to 0.6 in the five where those were compared, while another choice of orbitals often changes a share by 10 to 60% of itself."}, "notes": ["Our DFT code projects the states on free atoms' orbitals, made orthogonal by Löwdin's method, and our own script averages over energy, so counts and shares are approximate.", "A shell's centre is the mean energy of the middle 80% of its filled states, over all its element's atoms, and its marks are the means around their 10% and 90% points. Its count includes its share of the bonds, so a formally empty shell has one too.", "What a shell has below the lowest energy that is counted, as in the 2s bands of N, O and F, is left out, so its count can be short.", "Energies are from the valence-band top, and states are counted down to −12 eV, or −17 for K 3p. A shell may have gaps between its marks, so its centre is a mean and needn't be a level. Weight in a distant band can pull a mark far out, and the centre too.", "The U lowers the filled states of the shell that it acts on and raises the empty ones, so these figures depend on its size.", "The shares of the highest filled and the lowest empty state are means over any states that are degenerate with them. Those within 0.3 eV can differ, since a flatter band nearby can outweigh that state.", "The rest of the states lies in shells that aren't named, such as most elements' outer s, or in no orbital, as between the atoms. Most metals' empty p shells aren't projected on, so their neighbours' counts and shares take in part of that weight.", "The remaining notes are on the crystal's structure and ground state.", "In our tests on oxides, the gap in r²SCAN with a U missed measured ones by 0.5 eV on average, and was about as often too wide as too narrow.", "r²SCAN+U can choose the wrong magnetic order, or give one to a crystal that really has none."], "caution": "The crystal's structure or ground state is in some doubt; see the notes after the results.", "structure": {"cell": {"a": 4.769, "c": 8.029}, "sites": [["K", "1a", 0, 0, 0], ["Cr", "1b", 0, 0, 0.5], ["S", "2d", "1/3", "2/3", 0.2898], ["O", "2d", "1/3", "2/3", 0.1093], ["O", "6g", 0.0594, 0.3561, 0.352]], "relaxed_in": "r²SCAN+U (U = 1 eV on Cr)", "starting_structure": "a calculated one from the Open Quantum Materials Database"}, "values": {"filled_shells": {"K 3p": {"electrons_per_atom": 6.0, "centre_eV": -11.26, "lower_mark_eV": -11.3, "upper_mark_eV": -11.2}, "Cr 3d": {"electrons_per_atom": 4.0, "centre_eV": -2.3, "lower_mark_eV": -6.7, "upper_mark_eV": -0.2}, "S 3p": {"electrons_per_atom": 1.2, "centre_eV": -6.7, "lower_mark_eV": -7.8, "upper_mark_eV": -3.6}, "O 2p": {"electrons_per_atom": 4.9, "centre_eV": -3.44, "lower_mark_eV": -7.7, "upper_mark_eV": -0.9}}, "shares_within_0.3_eV_of_the_valence_band_top_percent": {"O 2p": 55, "Cr 3d": 42, "the rest": 3}, "shares_within_0.3_eV_of_the_conduction_band_bottom_percent": {"Cr 3d": 68, "O 2p": 18, "S 3p": 2, "the rest": 13}, "shares_of_the_highest_filled_state_percent": {"O 2p": 58, "Cr 3d": 40, "the rest": 2}, "shares_of_the_lowest_empty_state_percent": {"Cr 3d": 68, "O 2p": 17, "S 3p": 2, "the rest": 13}, "other_spins_edge_below_the_valence_band_top_eV": 0.71, "other_spins_edge_above_the_conduction_band_bottom_eV": 0.78, "top_and_bottom_have_opposite_spins": false}, "ground_state": {"method": "r²SCAN+U", "program": "our DFT code", "energy_above_hull_meV_per_atom": 0, "magnetic_order": "ferromagnetic", "kind_of_order_is_decided_in_this_method": false}, "notes_on_the_results": {"notes": ["The highest energy at which K 3p holds most of the states is −11.20 eV, and the next band begins 0.70 eV above that.", "The remaining notes are on the crystal's structure and ground state.", "The magnetic order is undecided, since the lowest states are too close to rank with confidence."]}, "run_times": {"this_property": ["Our DFT code, r²SCAN+U single point with density of states (12 atoms, 108 k-points, 1,372-point k-mesh for the density of states, spin-polarised): 29 s on 16 vCPUs (AMD EPYC)."]}}